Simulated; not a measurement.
{"formula": "La2MgSnC", "space_group": "P4/mmm", "property": "electric field gradients and quadrupole couplings", "method": {"name": "r²SCAN", "program": "dft", "known_error": "In our tests on 74 crystals, 83 quadrupole couplings of various elements lay typically 10% from the measured ones, and within 25% four times in five, though small ones can be far off."}, "notes": ["The gradients are for atoms at rest. Vzz is the tensor's principal value of largest size. A coupling is the size of eQVzz/h, for the isotope's tabulated quadrupole moment Q (Stone, IAEA, INDC(NDS)-0833, 2021).", "Spin–orbit coupling is left out, which can move the gradients at and beside Sn. In our tests it moved some heavy elements' by next to nothing, and Bi's in Bi₂Se₃ by over half."], "caution": "Some of these results are doubtful; see the notes after them.", "structure": {"cell": {"a": 5.3, "c": 4.475}, "sites": [["La", "2e", 0, 0.5, 0.5], ["Mg", "1a", 0, 0, 0], ["Sn", "1c", 0.5, 0.5, 0], ["C", "1b", 0, 0, 0.5]], "relaxed_in": "r²SCAN", "starting_structure": "a calculated one from the Alexandria database"}, "values": {"sites": {"La": {"Vzz_1e21_V_per_m2": -28.9, "asymmetry": 0.05, "Vzz_axis": "at right angles to c (towards a neighbouring C)", "isotope": "139La", "quadrupole_coupling_size_MHz": 144, "highest_NQR_line_MHz": 30.8}, "Mg": {"Vzz_1e21_V_per_m2": -4.54, "asymmetry": 0.0, "isotope": "25Mg", "quadrupole_coupling_size_MHz": 21.8, "highest_NQR_line_MHz": 6.55}, "Sn": {"Vzz_1e21_V_per_m2": -4.85, "asymmetry": 0.0}, "C": {"Vzz_1e21_V_per_m2": 2.06, "asymmetry": 0.0}}}, "ground_state": {"method": "r²SCAN", "program": "dft", "energy_above_hull_meV_per_atom": 58, "magnetic_order": "none"}, "notes_on_the_results": {"notes": ["Among the atoms of La, Vzz lies along 2 different directions.", "At Mg, Sn and C, a coarser mesh of k-points may change the gradient by up to a quarter, or by 0.04 × 10²¹ V/m² where it is small."]}, "run_times": {"this_property": ["r²SCAN single point with electric field gradients, 2 runs (5 atoms): 12 s (1,458 k-points) and 20 s (3,146 k-points) on 4 vCPUs (AMD EPYC)."]}}